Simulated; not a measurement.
{"formula": "Bi2MgSnO6", "space_group": "R3", "property": "second-order optical susceptibility", "method": {"name": "r²SCAN perturbation theory to third order, for the electrons at low frequency with the ions held", "program": "The DFT code, with our own scripts for the figures over directions", "known_error": "In our tests on 17 crystals with gaps over 1.5 eV in r²SCAN, a main entry was typically 15% from the one measured with infrared light and at worst 3 times it, in NaNO₂, and small entries were far rougher."}, "notes": ["The response has local fields but no excitons, and keeps r²SCAN's own gap, which is about 4.0 eV on its k-mesh, though a mesh can miss the band edges.", "d is half of χ⁽²⁾, in Voigt's notation with x along a and z along c. Symmetry, and Kleinman's at low frequency, gives the entries that aren't listed, and all change sign in the inverted crystal.", "A powder's d is Kurtz and Perry's root mean square over orientations, which ignores phase matching. The largest d is a size, without its sign.", "Where a cation has a lone pair, as Pb, Bi and Sn can, r²SCAN can greatly overstate the polar distortion, as it did in PbTiO₃ and Sn₂P₂S₆.", "The tests that give the known error had no compound of Bi.", "The values leave out spin–orbit coupling.", "The remaining notes are on the crystal's structure and ground state.", "With spin–orbit coupling a gap in r²SCAN is usually too narrow, so it needn't be nearer the real one than the gap without."], "structure": {"cell": {"a": 5.7, "c": 14.234}, "sites": [["Bi", "3a", 0, 0, 0], ["Bi", "3a", 0, 0, 0.5003], ["Mg", "3a", 0, 0, 0.2188], ["Sn", "3a", 0, 0, 0.7154], ["O", "9b", 0.1027, 0.3617, 0.2823], ["O", "9b", 0.1046, 0.7502, 0.7821]], "relaxed_in": "r²SCAN", "starting_structure": "a calculated one, made by putting other elements into a structure from the Materials Project or the Crystallography Open Database and relaxing it with the learned potential PET-OMat"}, "values": {"powder_d_pm_per_V": 8.49, "largest_d_with_pump_and_harmonic_polarised_alike_pm_per_V": 11.8, "light_polarised_for_that_d": "at θ = 58° from z and φ = −23° from x", "d_pm_per_V": {"d31": -7.59, "d22": -4.03, "d33": -3.18, "d11": -1.51}, "refractive_indices_for_light_polarised": {"across c": 2.282, "along c": 2.224}, "miller_ratio_pm_per_V": 0.121}, "ground_state": {"method": "r²SCAN", "program": "dft", "energy_above_hull_meV_per_atom": 31, "magnetic_order": "none"}, "notes_on_the_results": {"notes": ["Miller's ratio is the powder's d over the cube of the mean linear susceptibility. The run bounds its own numerical error at 0.01 pm/V in an entry of d.", "The remaining notes are on the crystal's structure and ground state.", "Without spin–orbit coupling, a wide gap in r²SCAN of an oxide of Bi is typically within about 10% of the measured edge of absorption."]}, "run_times": {"this_property": ["r²SCAN DFPT Raman tensors and χ⁽²⁾ with their ground state (10 atoms, 3×3×3 k-mesh, 5×5×5 k-mesh for the density and further k-points of its own for the field's response): 39 s on 16 vCPUs (AMD EPYC)."]}}